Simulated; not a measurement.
{"formula": "K5LiGe2O7", "space_group": "P2_1/c", "property": "orbital make-up of the electronic states", "method": {"name": "r²SCAN, with Löwdin's projections of the states", "program": "our DFT code", "known_error": "In our tests on 61 crystals, our DFT code and VASP agreed within 0.05 eV on a centre and 1 point on a share nine times in ten, but another choice of orbitals often changes a share by 10 to 60% of itself, and typically moves a centre by 0.1 eV, or by 0.3 for an early metal's d and 0.7 for a metal's p."}, "notes": ["Our DFT code projects the states on free atoms' orbitals, made orthogonal by Löwdin's method, and our own script averages over energy, so counts and shares are approximate.", "A shell's centre is the mean energy of the middle 80% of its filled states, over all its element's atoms, and its marks are the means around their 10% and 90% points. Its count includes its share of the bonds, so a formally empty shell has one too.", "What a shell has below the lowest energy that is counted, as in the 2s bands of N, O and F, is left out, so its count can be short.", "Energies are from the valence-band top, and states are counted down to −12 eV, or −17 for K 3p and Ge 4s. A shell may have gaps between its marks, so its centre is a mean and needn't be a level. Weight in a distant band can pull a mark far out, and the centre too.", "The shares of the highest filled and the lowest empty state are means over any states that are degenerate with them. Those within 0.3 eV can differ, since a flatter band nearby can outweigh that state.", "The remaining notes are on the crystal's structure and ground state.", "The gap in r²SCAN is typically 20 to 30% too narrow, by our tests."], "caution": "Some of these results are doubtful; see the notes after them.", "values": {"filled_shells": {"K 3p": {"electrons_per_atom": 6.0, "centre_eV": -11.97, "lower_mark_eV": -12.3, "upper_mark_eV": -11.6}, "Ge 4s": {"electrons_per_atom": 0.5, "centre_eV": -5.96, "lower_mark_eV": -6.7, "upper_mark_eV": -4.9}, "Ge 4p": {"electrons_per_atom": 1.0, "centre_eV": -2.96, "lower_mark_eV": -4.3, "upper_mark_eV": -1.8}, "O 2p": {"electrons_per_atom": 5.2, "centre_eV": -1.3, "lower_mark_eV": -4.0, "upper_mark_eV": -0.2}}, "shares_within_0.3_eV_of_the_valence_band_top_percent": {"O 2p": 97, "the rest": 3}, "shares_within_0.3_eV_of_the_conduction_band_bottom_percent": {"O 2p": 8, "Ge 4s": 5, "Ge 4p": 1, "the rest": 87}, "shares_of_the_highest_filled_state_percent": {"O 2p": 98, "the rest": 2}, "shares_of_the_lowest_empty_state_percent": {"O 2p": 5, "Ge 4s": 4, "Ge 4p": 1, "the rest": 90}}, "structure": {"cell": {"a": 6.235, "b": 15.818, "c": 10.569, "beta": 109.63}, "sites": [["K", "4e", 0.1989, 0.1649, 0.4118], ["K", "4e", 0.2411, 0.5571, 0.421], ["K", "4e", 0.2516, 0.5679, 0.0828], ["K", "4e", 0.2695, 0.1301, 0.7653], ["K", "4e", 0.2818, 0.1549, 0.1105], ["Li", "4e", 0.2042, 0.7207, 0.6043], ["Ge", "4e", 0.2351, 0.5541, 0.7446], ["Ge", "4e", 0.2709, 0.7342, 0.8881], ["O", "4e", 0.0246, 0.717, 0.9292], ["O", "4e", 0.0503, 0.6126, 0.6109], ["O", "4e", 0.0874, 0.008, 0.3247], ["O", "4e", 0.2352, 0.7022, 0.2484], ["O", "4e", 0.4001, 0.6332, 0.8686], ["O", "4e", 0.4362, 0.001, 0.1943], ["O", "4e", 0.4669, 0.7191, 0.5316]], "relaxed_in": "r²SCAN", "starting_structure": "a calculated one from the Materials Project"}, "ground_state": {"method": "r²SCAN", "program": "our DFT code", "energy_above_hull_meV_per_atom": 0, "magnetic_order": "none"}, "notes_on_the_results": {"notes": ["The highest energy at which K 3p holds most of the states is −11.54 eV, and the next band begins 4.85 eV above that.", "The rest of the states lies in shells that aren't named, such as most elements' outer s, or in no orbital, as between the atoms. At the conduction-band bottom it is so large that the named shells are a poor description. Most metals' empty p shells aren't projected on, so their neighbours' counts and shares take in part of that weight."]}, "run_times": {"this_property": ["Our DFT code, r²SCAN single point with density of states (60 atoms, 36 k-points, 216-point k-mesh for the density of states): 6.5 min on 16 vCPUs (Intel Xeon)."]}}